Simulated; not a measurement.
{"step": "CH3CH* → CH3C* + H*", "face": "Ir(111)", "about": "Part of a network of reactions for the thermal atomic layer deposition of Ir on itself. The slab was cut from the crystal at rev-vdW-DF2's lattice (a = 3.859 Å), and is 11.1 Å thick, with its lowest 67% of atoms held. In rev-vdW-DF2's tests of this slab with Cl, CO and an adatom, a finer k-mesh than the energies' moved an energy of adsorption by up to 0.02 eV (1.0%), a wider cell (where the site was the same) by 0.05 eV (2.3%), and more held layers by 0.06 eV (2.9%), where the percentages are of those energies' mean size.", "method": "Plane-wave PAW DFT in our DFT code. rev-vdW-DF2 made the structures and vibrations, from starts that learned potentials proposed, and r²SCAN+rVV10, optB88-vdW and RPBE are single points on those structures. optB88-vdW is close kin to rev-vdW-DF2, so their agreement shows little, and RPBE has no dispersion, so it binds large fragments too weakly. A star marks what is adsorbed. Each fragment is alone in its cell on a clean face, where a film that grows is crowded and rough. Energies are electronic, with no zero-point energy unless they say so. The slab is Ir96, with its lowest 64 atoms held, in a cell of 1.03 nm² by 27.5 Å, with a dipole correction. Its k-mesh is 2×2 shifted for structures and 3×3 shifted for energies, which are extrapolated from a Gaussian smearing of 0.2 eV. Each energy had a search for lower electronic states. rev-vdW-DF2's also tested for a magnet, and the other methods have spin only where it found one. Wavenumbers are with the slab held still, so by the reduced mass the stretch of a bond to one of its atoms is too low, by up to about half where that atom is much the lighter. Reactants and products are each at their lowest found, and apart, from runs that aren't among those timed here. Atoms count as bonded within 1.22 times the sum of their covalent radii plus 0.1 Å, and hollows of different stacking aren't told apart.", "search": "The learned potential PET-MAD began 18 scans and 40 guesses with the bonds half made, and refined the lowest, which it also tried at 24 other places. DFT tried 1 of the lowest paths, and a lower one may exist. Moves between sites and conformers are taken to be faster than the step. One calculator jumped between all these structures, which is the likely cause of any warning on its trajectory's energy.", "known_errors": ["Against 15 barriers of small molecules on Ru, Rh, Ir and NiAl, derived from measurements (three are those of functionals that match molecular beams, one of them RPBE), the mean absolute error was 0.41 eV (46% of the mean size) in rev-vdW-DF2, 0.50 (55%) in r²SCAN+rVV10, 0.35 (39%) in optB88-vdW and 0.16 (18%) in RPBE. On average rev-vdW-DF2 put the 7 from the gas 0.56 eV (77%) too low, the 5 splittings on the surface 0.29 eV (31%) too low and the 3 recombinations 0.28 eV (22%) too high. In rev-vdW-DF2, 29 differences between them of over 0.2 eV (0.87 on average) were 58% off, and 86% had the right sign. So rev-vdW-DF2 missed our pass mark (0.2 eV and 25%, with differences under 50% off and 85% right in sign). RPBE met it. Trends between faces are barely tested. No measured case had a halogen, a precursor or a large ligand, or was on Mo or a silicide.", "A random 162 steps were searched again on PET-MAD alone, about three times as hard and from another seed. In rev-vdW-DF2 its top was over 0.1 eV lower (about 14% of a typical barrier) in 24, and that much higher in 11. Only 10 of the lower ones were converged saddles that lead to the products, and those were at most 0.5 eV lower.", "As a test of the program alone, VASP made r²SCAN+rVV10 single points on the same structures for 1099 steps of smaller fragments without spin. Its barriers differed from our DFT code's by a mean 0.004 eV (0.6% of their mean size), and by at most 0.03."], "outcome": "The top is a saddle that was converged on DFT's forces, with a negative curvature along its mode. DFT relaxations from its two sides gave the structures before and after it. Those could stop at 0.05 eV/Å, so either may be a shelf and no true minimum. The saddle's mode hardly changes the reacting C–H distance, so it's mainly another motion, such as a turn, a slide or an approach to the slab.", "top_above_the_reactants_eV": {"rev-vdW-DF2": 0.02, "r²SCAN+rVV10": 0.02, "optB88-vdW": 0.03, "RPBE": 0.0, "range": "0.03 eV, of values near zero (0.01 eV without RPBE)"}, "reaction_energy_eV": {"rev-vdW-DF2": -0.97, "r²SCAN+rVV10": -1.06, "optB88-vdW": -0.91, "RPBE": -0.96, "range": "0.15 eV, 15% of their mean size (0.15 eV without RPBE)", "signs": "agree"}, "rates": {"about": "By transition-state theory, at kT/h over the highest in free energy of the top and the two sides, with no tunnelling, diffusion or count of equivalent paths. Where two fragments meet, a constant is per site, and is to be multiplied by both coverages. The adsorbate's atoms vibrate harmonically on a rigid slab, with imaginary modes and those under 50 cm⁻¹ raised to that, which understates the entropy of what is loosely bound.", "°C": [200, 300, 400], "forward": {"rev-vdW-DF2_zero_point_change_to_the_top_eV": -0.01, "rev-vdW-DF2_prefactor_over_the_top_at_300_°C_per_s": "2.8e+12", "log10_rate_constant_per_s": {"rev-vdW-DF2": [12.3, 12.4, 12.4], "r²SCAN+rVV10": [12.3, 12.3, 12.4], "optB88-vdW": [12.3, 12.3, 12.3], "RPBE": [12.6, 12.6, 12.6], "range": [0.3, 0.3, 0.3], "range_without_RPBE": [0.0, 0.1, 0.1]}}, "backward": {"rev-vdW-DF2_zero_point_change_to_the_top_eV": 0.08, "rev-vdW-DF2_prefactor_over_the_top_at_300_°C_per_s": "2.3e+12", "log10_rate_constant_per_s": {"rev-vdW-DF2": [1.0, 2.9, 4.3], "r²SCAN+rVV10": [0.0, 2.1, 3.6], "optB88-vdW": [1.6, 3.4, 4.7], "RPBE": [1.4, 3.3, 4.6], "range": [1.6, 1.3, 1.1], "range_without_RPBE": [1.6, 1.3, 1.1]}}}, "in_rev-vdW-DF2": {"apart": {"CH3CH*": "C to 2 Ir", "CH3C*": "C to 3 Ir", "H*": "H to 1 Ir"}, "along_the_path": {"before": {"eV_against_the_top_on_the_structures_mesh": -0.01, "parting_C1–H2_Å": 1.11, "bonded": "C to 2 Ir"}, "top": {"eV_against_the_top_on_the_structures_mesh": 0.0, "parting_C1–H2_Å": 1.12, "bonded": "C to 2 Ir"}, "after": {"eV_against_the_top_on_the_structures_mesh": -0.85, "parting_C1–H2_Å": 2.41, "bonded": "C to 3 Ir; H to 1 Ir"}}, "at_the_top": {"bonds_to_the_slab_Å": {"C1–Ir(s)": [2.08, 2.08]}, "own_bonds_Å": {"C1–H2": 1.12, "C1–C3": 1.51, "C3–H4": 1.1, "C3–H5": 1.1, "C3–H6": 1.1}, "bader_charge_e": -0.15, "bader_charges_e": {"C1": -0.26, "H2": 0.01, "C3": 0.04, "H4": 0.01, "H5": 0.03, "H6": 0.03}, "work_function_eV": {"clean": 5.75, "with_it": 5.26}, "d_band_centre_of_the_bonded_atoms_when_clean_eV": -2.13, "largest_move_of_a_slab_atom_Å": 0.11, "wavenumbers_cm-1": "53i 146 200 274 346 484 769 910 958 1004 1236 1333 1392 1404 2636 2896 2960 2973", "structure_Å": "C1 0.00 0.00 1.66; H2 0.00 -1.06 2.03; C3 -0.01 0.92 2.86; H4 0.00 1.98 2.57; H5 0.89 0.73 3.49; H6 -0.90 0.73 3.48; Ir(s) -1.36 0.28 0.11; Ir(s) 1.35 0.28 0.11"}}, "run_times": ["a search for a fragment's poses with the learned potential PET-MAD (102 atoms): 210 s on 16 vCPUs (AMD EPYC).", "a search for a step's saddles with the learned potential PET-MAD (102 atoms): 817 s on 16 vCPUs (AMD EPYC).", "rev-vdW-DF2 search for a saddle and its ends in our DFT code, with the learned potential PET-MAD choosing the steps (102 atoms): 452 s on 16 vCPUs (AMD EPYC).", "rev-vdW-DF2 relaxation of a slab in our DFT code (96 atoms): 58 s on 16 vCPUs (AMD EPYC).", "rev-vdW-DF2 single point on a slab in our DFT code, with a search for lower electronic states, 3 runs (96 to 102 atoms): 30 to 457 s each on 16 vCPUs (AMD EPYC).", "r²SCAN+rVV10 single point on a slab in our DFT code, with a search for lower electronic states, 2 runs (96 to 102 atoms): 206 to 221 s each on 16 vCPUs (AMD EPYC).", "optB88-vdW single point on a slab in our DFT code, with a search for lower electronic states, 2 runs (96 to 102 atoms): 52 to 66 s each on 16 vCPUs (AMD EPYC).", "RPBE single point on a slab in our DFT code, with a search for lower electronic states, 2 runs (96 to 102 atoms): 39 to 56 s each on 16 vCPUs (AMD EPYC).", "rev-vdW-DF2 force constants of an adsorbate by finite differences in our DFT code (102 atoms): 779 s on 16 vCPUs (AMD EPYC)."]}